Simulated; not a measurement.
{"formula": "Sc3Sb2Te", "space_group": "Immm", "property": "surface energy and work function", "of": {"face": "(0 1 1)", "termination": "half a plane of Te, with Sc at 0.92 Å beneath it as cut"}, "method": {"name": "r²SCAN+rVV10 on a slab", "program": "dft", "known_error": "In our r²SCAN tests, work functions were 0.2 eV too low on average and up to 0.7 (37 faces of 16 crystals), and five elements' mean surface energies within 21% of measurement; compounds' are untested."}, "notes": ["The surface stress is rough: in our test on one face of a metal, it went from 0.8 to 1.9 N/m with the mesh and the thickness.", "The cut leaves half of one plane on each side, and a face that ends in a whole plane can have very different values.", "The cut breaks 10.5 Sc–Te (2.93 to 2.99 Å) and 7.0 Sc–Sb (2.93 Å) bonds per nm², for the two new faces together.", "The slab is bare and stoichiometric. A learned potential (PET-OMat) chose its cut and starting positions, from which r²SCAN+rVV10 relaxed it. A reconstruction may have been missed, and no other thickness was tried.", "The values leave out spin–orbit coupling."], "caution": "The crystal's structure or ground state is in some doubt; see the notes after the results.", "structure": {"cell": {"a": 4.144, "b": 5.854, "c": 12.445}, "sites": [["Sc", "2a", 0, 0, 0], ["Sc", "4i", 0, 0, 0.3267], ["Sb", "4j", 0.5, 0, 0.1648], ["Te", "2d", 0.5, 0, 0.5]], "relaxed_in": "r²SCAN+rVV10", "starting_structure": "a calculated one from the Alexandria database", "slab": {"atoms": 36, "thickness_A": 15.9, "surface_cell": {"a": 7.18, "b": 8.29, "gamma": 106.8}}}, "values": {"surface_energy_J_per_m2": 0.97, "work_function_eV": 3.94, "tensile_surface_stress_averaged_over_directions_N_per_m": 0.2, "outer_atoms_move_out_from_slab_middle_A": {"Te": 0.13}}, "ground_state": {"method": "r²SCAN+rVV10", "program": "dft", "energy_above_hull_meV_per_atom": 14, "magnetic_order": "none"}, "notes_on_the_results": {"notes": ["The remaining notes are on the crystal's structure and ground state.", "The crystal lies 14 meV per atom above another structure of this formula, one built by analogy with a form of Sc₃P₂Te, in space group P6_3/mmc."]}, "run_times": {"this_property": ["The learned potential PET-OMat, first guess at the structure, which DFT may not use (6 atoms): 6 s on 4 vCPUs (Intel Xeon).", "The learned potential PET-OMat, screening and relaxations of candidate slabs, 3 runs (at most 112 atoms): from 27 s (1 face) to 95 s (14 faces) on 16 vCPUs, summing to 2.6 min.", "r²SCAN+rVV10 relaxation in a fixed cell, 2 runs (cell with vacuum, 4 steps): 20 s (30 atoms, 27 k-points) and 42 s (36 atoms, 35 k-points) on 16 vCPUs (AMD EPYC).", "r²SCAN+rVV10 single point, 2 runs: 69 s (6 atoms, 1,610 k-points) and 3.5 min (30 atoms, 70 k-points, cell with vacuum) on 4 vCPUs (Intel Xeon Platinum 8488C).", "r²SCAN+rVV10 single point (36 atoms, 70 k-points, cell with vacuum): 45 s on 16 vCPUs (AMD EPYC).", "r²SCAN+rVV10 single point (12 atoms, 770 k-points): 5 s on one H100 GPU.", "r²SCAN+rVV10 relaxation in a fixed cell (36 atoms, 30 k-points, cell with vacuum, 5 steps): 2.0 min on 16 vCPUs (Intel Xeon).", "r²SCAN+rVV10 single point, 2 runs: 28 s (12 atoms, 728 k-points) and 3.0 min (36 atoms, 56 k-points, cell with vacuum) on 16 vCPUs.", "Together these used 3.0 vCPU-hours and 5 s of an H100.", "These runs were for 3 cuts of its faces together."]}}